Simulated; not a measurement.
{"formula": "CuB2O4", "space_group": "I-42d", "property": "the electronic and static permittivities, Born charges and optical vibrations at Γ", "method": {"name": "the dielectric response, starting from the crystal as relaxed in BLYP", "program": "our DFT code", "run_in": "BLYP", "as_run": ["Our DFT code calculated the response to a field and the vibrations at Γ by perturbation theory in BLYP, for the relaxed crystal, in its magnetic order and averaged over that order's domains."], "by_quantity": ["birefringence: BLYP, of the electrons alone, at long wavelengths; in size", "refractive index: BLYP, of the electrons alone, at long wavelengths"], "in_general": "Perturbation theory gives the electronic permittivity and, except in most magnets, the Born charges. Where it can't take the ground state's functional, another stands in. Harmonic vibrations give the ions' part. Against measurements, r²SCAN's electronic permittivity was typically 5% off (HSE06's 2%), at worst 31% high or 66% low, and the top frequency 3%. Across 120 crystals, r²SCAN's static permittivity was typically 4% off below 20, and 21% above. Our DFT code gives the electrons' response and force constants. A repeat uses VASP. Our own scripts take slopes where runs give only forces or Berry phases, impose symmetry and sum rules, find the modes, and apply Gonze and Lee's formulas.", "caveats": ["In our tests r²SCAN's ε∞ was 7% above measurement in GaAs, but 29% in Cu₂O, whose band edge has d states."]}, "notes": ["Our DFT code calculated the response to a field and the vibrations at Γ by perturbation theory in BLYP, for the relaxed crystal, in its magnetic order and averaged over that order's domains."], "caution": "Some of these results are doubtful; see the notes after them.", "structure": {"cell": {"a": 11.679, "c": 5.745}, "sites": [["Cu", "4a", 0, 0, 0], ["Cu", "8d", 0.4184, 0.25, 0.125], ["B", "8d", 1.0003, 0.25, 0.125], ["B", "16e", 0.1474, 0.6856, 0.4472], ["O", "8d", 0.2523, 0.25, 0.125], ["O", "8d", 0.5849, 0.25, 0.125], ["O", "16e", 0.0689, 0.6608, 0.2473], ["O", "16e", 0.0745, 0.1871, 0.2944]], "relaxed_in": "BLYP", "starting_structure": "a measured one from the Crystallography Open Database"}, "values": {"electronic_permittivity": 5.07, "static_permittivity": 8.2, "refractive_index": 2.251, "birefringence": 0.192, "lowest_optical_vibration_at_Γ_in_cm⁻¹": 103, "highest_vibration_at_Γ_without_the_longitudinal_shift_in_cm⁻¹": 1125, "highest_vibration_at_Γ_with_the_longitudinal_shift_in_cm⁻¹": 1125}, "notes_on_the_results": {"notes": ["Electronic permittivity ε∞, with the ions held: 5.35 in the plane of a and b and 4.50 along c, with a mean of 5.07. Well below the gap and above the vibrations, the mean gives a refractive index of 2.251, and the birefringence is 0.192, with the lower index for a field along c. In BLYP, whose gaps are usually too narrow, the least direct gap is only 0.79 eV, so the index and the figures that follow from it may be too large. In our tests r²SCAN's ε∞ was 7% above measurement in GaAs, but 29% in Cu₂O, whose band edge has d states.", "Born charges in e, as means over directions, with their range over an element's sites: Cu +1.85 to +1.86, B +2.49 to +2.56, O −1.78 to −1.65.", "Static permittivity, with the ions free and the cell held: 8.38 in the plane of a and b and 7.97 along c, with a mean of 8.24. Of the 3.17 that the ions add to the mean, 0.52 comes from the vibration at 818 cm⁻¹ (kinetic energy 54% B and 45% O), 0.37 from that at 914 cm⁻¹ (80% B and 20% O) and 0.36 from that at 280 cm⁻¹ (53% O and 39% Cu). The lowest vibration that adds 0.1 or more is at 200 cm⁻¹ (87% Cu and 11% O), and adds 0.13. The polar vibrations' mean frequency, weighted by what each adds and taken over inverse squares, is 387 cm⁻¹.", "Optical vibrations at Γ, without the longitudinal shift, run from 103 to 1125 cm⁻¹, and number 123. The lowest one's kinetic energy is 69% Cu and 26% O, and the highest one's 80% B and 20% O. With the field that a long polar wave brings, the polar vibrations reach 1097 cm⁻¹ at most, so the highest frequency is still the 1125 of one that isn't polar."], "on_the_method": {"caveats": ["In BLYP, whose gaps are usually too narrow, the least direct gap is only 0.79 eV, so the index and the figures that follow from it may be too large."]}}, "run_times": {"this_calculation": ["Our DFT code, BLYP DFPT Γ-point phonons, permittivity and Born charges with their ground state (42 atoms, 160 k-points, 640-point k-mesh for the field's response in a reduced basis, spin-polarised): 80 min on 32 vCPUs (AMD EPYC)."]}}